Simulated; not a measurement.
{"formula": "YMoB4", "space_group": "Pbam", "property": "Seebeck coefficient against doping and temperature", "of": {"carriers": "electrons"}, "method": {"name": "Boltzmann equation at a constant relaxation time, on HSE06's bands with spin–orbit coupling, as our own script fitted them to its levels and r²SCAN's", "program": "The DFT code and BoltzTraP2 26.3.1", "known_error": "In our tests on 16 doped crystals with gaps under 1 eV in r²SCAN, it missed 66 measured coefficients by 20 μV/K in the median, and nine in ten by under 70. Our checks add no k-points between the lines that a note describes, so a value can occasionally be off by several times what they show, above all where many bands cross near an edge, as in a supercell."}, "notes": ["Each mass is that of one parabolic band with as many electrons and the same conductivity or Seebeck coefficient. Those are of the electrons alone, and count the undoped crystal's own among them.", "The values without an axis are for grains of all orientations side by side.", "While one sign of carrier conducts, the coefficient depends on how the relaxation time changes with energy, and not on its length. The second set of values has scattering in proportion to the density of states, which in doped crystals missed measurements by more, nearly always falling short, and sometimes had the wrong sign.", "The highest power factor is sought among the dopings of 10¹⁷ to 10²¹ per cm³ that give the coefficient the carriers' own sign, and leave the Fermi level within 0.5 eV of the gap.", "Doping only moves the Fermi level in the static crystal's bands, which is crude at 10²¹ per cm³. Phonon drag and polarons are left out, and whether the crystal can be so doped or so heated isn't calculated.", "The remaining notes are on the crystal's structure and ground state.", "In an intermetallic compound, boride, carbide or silicide of a transition metal, the gap in r²SCAN can be too wide as well as too narrow."], "caution": "Some of these results are doubtful; see the notes after them.", "structure": {"cell": {"a": 6.024, "b": 11.638, "c": 3.623}, "sites": [["Y", "4g", 0.1272, 0.1496, 0], ["Mo", "4g", 0.1285, 0.417, 0], ["B", "4h", 0.0241, 0.6933, 0.5], ["B", "4h", 0.1138, 0.5473, 0.5], ["B", "4h", 0.1339, 0.9682, 0.5], ["B", "4h", 0.2141, 0.8142, 0.5]], "relaxed_in": "r²SCAN", "starting_structure": "a measured one from the Crystallography Open Database"}, "values": {"net_doping_per_cm3": [1e+18, 1e+19, 1e+20, 1e+21], "seebeck_coefficient_microvolt_per_K": {"300 K": [-563, -367, -189, -68], "600 K": [-294, -466, -284, -116], "900 K": [-43, -198, -323, -150]}, "seebeck_coefficient_with_scattering_by_density_of_states_microvolt_per_K": {"300 K": [-483, -287, -114, -28], "600 K": [-193, -381, -205, -65], "900 K": [66, -76, -248, -98]}, "seebeck_coefficient_by_axis_microvolt_per_K": {"a": {"300 K": [-563, -367, -187, -65], "600 K": [-439, -466, -279, -112], "900 K": [-212, -319, -324, -147]}, "b": {"300 K": [-558, -362, -186, -68], "600 K": [-541, -471, -282, -116], "900 K": [-334, -394, -330, -151]}, "c": {"300 K": [-566, -371, -196, -70], "600 K": [-54, -460, -291, -120], "900 K": [145, -19, -316, -154]}}, "conductivity_over_relaxation_time_1e18_per_ohm_m_s": {"300 K": [0.054, 0.54, 5.2, 43], "600 K": [0.096, 0.47, 4.6, 39], "900 K": [0.85, 0.94, 4.0, 34]}, "conductivity_over_relaxation_time_by_axis_1e18_per_ohm_m_s": {"a": {"300 K": [0.062, 0.62, 6.1, 47], "600 K": [0.095, 0.53, 5.1, 42], "900 K": [0.71, 0.88, 4.4, 37]}, "b": {"300 K": [0.049, 0.49, 4.7, 37], "600 K": [0.068, 0.41, 4.0, 34], "900 K": [0.47, 0.64, 3.5, 30]}, "c": {"300 K": [0.051, 0.51, 4.9, 45], "600 K": [0.13, 0.47, 4.6, 41], "900 K": [1.4, 1.3, 4.2, 36]}}, "undoped_seebeck_coefficient_microvolt_per_K": {"300 K": -17, "600 K": -17, "900 K": -24}, "undoped_seebeck_coefficient_with_scattering_by_density_of_states_microvolt_per_K": {"300 K": -48, "600 K": 67, "900 K": 83}, "undoped_seebeck_coefficient_by_axis_microvolt_per_K": {"a": {"300 K": -300, "600 K": -242, "900 K": -196}, "b": {"300 K": -671, "600 K": -441, "900 K": -323}, "c": {"300 K": 418, "600 K": 241, "900 K": 161}}, "undoped_conductivity_over_relaxation_time_1e18_per_ohm_m_s": {"300 K": 0.00015, "600 K": 0.084, "900 K": 0.85}, "undoped_conductivity_over_relaxation_time_by_axis_1e18_per_ohm_m_s": {"a": {"300 K": 0.00014, "600 K": 0.072, "900 K": 0.7}, "b": {"300 K": 8.6e-05, "600 K": 0.045, "900 K": 0.46}, "c": {"300 K": 0.00022, "600 K": 0.14, "900 K": 1.4}}, "undoped_carriers_of_each_sign_per_cm3": {"300 K": 1400000000000000.0, "600 K": 9e+17, "900 K": 1.1e+19}, "fermi_level_above_the_conduction_band_bottom_eV": {"300 K": [-0.1, -0.04, 0.04, 0.17], "600 K": [-0.24, -0.15, -0.02, 0.15], "900 K": [-0.27, -0.24, -0.1, 0.12]}, "conductivity_mass_in_electron_masses": {"300 K": [0.52, 0.52, 0.54, 0.66], "600 K": [0.6, 0.6, 0.62, 0.72], "900 K": [0.71, 0.71, 0.72, 0.82]}, "seebeck_mass_in_electron_masses": {"300 K": [1.7, 1.7, 1.9, 2.3], "600 K": [2.0, 2.0, 2.1, 2.2], "900 K": [2.1, 2.1, 2.1, 2.0]}, "highest_power_factor_over_relaxation_time_1e10_W_per_m_K2_s": {"300 K": 23, "600 K": 56, "900 K": 79}, "doping_at_that_power_factor_per_cm3": {"300 K": 4e+20, "600 K": 6e+20, "900 K": 8e+20}, "seebeck_coefficient_at_that_power_factor_microvolt_per_K": {"300 K": -112, "600 K": -152, "900 K": -170}, "gap_of_these_bands_eV": 0.54}, "ground_state": {"method": "r²SCAN", "program": "dft", "energy_above_hull_meV_per_atom": 0, "magnetic_order": "none"}, "notes_on_the_results": {"notes": ["The bands are r²SCAN's, corrected by a fit to HSE06's own levels at 51 k-points. Near the edges the fit misses a point that is left out of it by about 8 meV, on average.", "The bands have a gap of 0.54 eV, against a gap of 0.33 eV in r²SCAN with spin–orbit coupling. HSE06 was made self-consistent on a thin k-mesh, which can widen a narrow gap by about 0.05 eV.", "Within 0.3 eV of their bottom, the conduction bands have minima at a point near k = (0.38, 0, 0.09) (4 valleys), at a point near k = (0, 0, 0.25) (2 valleys, 0.12 eV higher) and at a point near k = (0.3, 0.5, 0.14) (4 valleys, 0.15 eV higher). Here k is in the reciprocal axes of the conventional cell. Valleys with a barrier of under 15 meV between them count as one. Where two bands cross, the interpolation can make the crossing look like a valley.", "The sums count the calculated bands' states within 1.2 eV of the band edges, with BoltzTraP2's limit on the Fermi function's argument (fd._FD_XMAX) set to 60. For the second set, our script finds the mean squared velocity at each energy in bins of 0.005 meV, on up to eight randomly shifted k-meshes.", "BoltzTraP2 interpolated the bands from 702 k-points that symmetry leaves distinct, and misses further points near the edges by about 2 meV. The crystal's lattice planes lie up to 11.6 Å apart, so each k-point near a band edge was put on a line of 12 across the zone, at right angles to those planes. As a check, the sums were repeated with lines of half as many, and with a Fourier series that is smoother from one line to the next, each time with other random shifts. That changes the given tables of Seebeck coefficients and conductivities by 4% or less, with a coefficient's size taken as at least 86 μV/K and at most 500.", "The undoped crystal's own electrons and holes change the coefficient by 10 μV/K or more up to 10¹⁹ per cm³ at 600 K and up to 10²⁰ at 900 K, and the second set's often at heavier doping and lower temperature too. Those values hang on the gap, and on giving electrons and holes the same relaxation time.", "The undoped values hang on the gap, and the coefficient above all on the assumption that electrons and holes have the same relaxation time. At 600 and 900 K the two sets disagree even in its sign, so the bands alone don't settle it. At 300 K they hold only for a perfect crystal, since a real one's defects can outnumber so few carriers."]}, "run_times": {"this_property": ["r²SCAN+SOC single point with band energies, 12 runs (24 atoms, 72 k-points): from 17 s (bands at 9 k-points) to 3.1 min (bands at 95 k-points) on 16 vCPUs, summing to 12 min.", "Gaussian-process model of a hybrid's correction to the bands, 4 runs: 2 to 3 s each on 4 vCPUs (AMD EPYC), summing to 11 s.", "HSE06+SOC single point with band energies, 4 runs (24 atoms, 20 k-points, light settings): from 2.6 min (bands at 12 k-points) to 3.0 min (bands at 9 k-points) on 16 vCPUs (AMD EPYC), summing to 11 min.", "BoltzTraP2, band interpolation and Boltzmann transport, 3 runs (24 atoms, 12 bands): from 12 s to 22 s (both of those: 702 irreducible k-points) on 4 vCPUs, summing to 53 s.", "BoltzTraP2, band interpolation and search for valleys (24 atoms, 12 bands, 424 irreducible k-points): 6 s on 4 vCPUs (Intel Xeon).", "Together these used 6.3 vCPU-hours."]}}